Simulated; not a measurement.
{"formula": "LaAuSb2", "space_group": "P4/nmm", "property": "the bulk modulus, at the volume where the RPA's energy is least", "method": {"name": "the RPA on the bulk modulus, starting from the crystal as relaxed in r²SCAN+rVV10", "program": "VASP 6.6.1; our DFT code", "by_quantity": ["bulk modulus: RPA"], "in_general": "Exact exchange plus correlation in the random-phase approximation (RPA), on r²SCAN's orbitals (usually PBEsol's with Na), at five volumes, without vibrations. The ground state's method gives the curve's shape. Against measurements listed by Goldzak et al. (2022) and Levämäki et al. (2014), it missed on average by 2% for seven simple insulators, 4% for ten nonmagnetic transition metals and 7% for five soft metals. r²SCAN missed by 3, 8 and 6%. VASP gives the exchange and correlation energies, or our DFT code for a soft metal, and the other repeats them only in a separate check. Our own scripts choose the cells, combine and extrapolate the runs, and fit the curve.", "caveats": ["The error is judged from the energies' scatter and their changes with the settings, and from the error of the volume, on which a modulus depends steeply. It leaves out the RPA's own error."]}, "notes": ["The exact exchange has a correction for the frozen outer core of Sb, from separate runs with and without those shells in the valence.", "The error is judged from the energies' scatter and their changes with the settings, and from the error of the volume, on which a modulus depends steeply. It leaves out the RPA's own error. The calculations went as far as 48 k-points, with reduced cutoffs on the finest mesh."], "values": {"bulk_modulus_by_the_RPA_in_GPa": 78}, "structure": {"origin_choice": 2, "cell": {"a": 4.436, "c": 10.594}, "sites": [["La", "2c", 0.25, 0.25, 0.2545], ["Au", "2a", 0.75, 0.25, 0], ["Sb", "2b", 0.75, 0.25, 0.5], ["Sb", "2c", 0.25, 0.25, 0.8319]], "relaxed_in": "r²SCAN+rVV10", "starting_structure": "a measured one from the Crystallography Open Database"}, "notes_on_the_results": {"notes": ["VASP calculated the energy by the RPA, with exact exchange, on r²SCAN's orbitals, at 21.34, 23.58, 26.06, 28.80 and 31.83 Å³ per atom. The cell's shape changes as it does under a slight pressure in r²SCAN+rVV10. At each volume, r²SCAN+rVV10 relaxed the atoms.", "Bulk modulus by the RPA: 78 ± 7 GPa, at zero pressure and without vibrations. That is at 25.58 Å³ per atom, where its energy is least.", "From the same cells r²SCAN+rVV10 gives 74 GPa, at its own 26.06 Å³ per atom, and 80 at the RPA's volume. The two methods' own moduli differ by no more than the error, so this doesn't settle which is the larger.", "At those volumes the RPA's energy lies 235, 40, 0, 76 and 248 meV per atom above the lowest of them, and r²SCAN+rVV10's figures are 280, 65, 0, 55 and 204.", "r²SCAN+rVV10's curve is scaled and tilted to fit the RPA's energies, which scatter about it by 1.1 meV per atom. The symmetry is kept, so nothing here tests whether the crystal is stable."], "on_the_method": {"uncertainty_of_the_calculation": {"bulk modulus": "6.7 GPa"}}}, "run_times": {"this_calculation": ["Our DFT code, r²SCAN+rVV10 relaxation in a fixed cell, 7 runs (8 atoms, 432 k-points): from 13 s (4 steps) to 38 s (3 steps) on 16 vCPUs, summing to 2.7 min."]}}